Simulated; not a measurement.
{"material": "amorphous SiO₂/largely crystalline HfO₂ with an oxide layer of Pm, at 10.9×10¹⁴ cations/cm²", "family": "thinner and thicker dipole layers between amorphous silica and largely crystalline hafnia", "design": {"dopant": "Pm", "codopant": null, "share": 50, "cations": 12}, "added_cations_1e14_per_cm2": {"Pm": 10.88}, "method": "Learned potentials made this structure. NEP89 quenched the two films, and PET-MAD relaxed them, and then, with every mass set to 25 u, melted the middle of the stack at 5000 K, held it at 3200 K for 4.5 ps, cooled it to 1400 K in 9 ps and then to 100 K, and relaxed it. r²SCAN in our DFT code at 500 eV (PAW, Γ point, dipole correction) then relaxed it for up to 12 steps, towards 0.12 eV/Å. Atoms tagged 0 stayed where the potentials put them, and those tagged 2 moved as one body. The undoped stacks' and crystalline oxides' values were calculated beforehand in our DFT code, with the same PAW files. A threshold shift is the vacuum step of a blank, which is the same stack with a layer of HfO₂, less this stack's. The learned potential is poor for open 4f shells, so it melted La in place of Pm, and only the DFT relaxation tells the two apart. There Pm is trivalent, with its 4f electrons held in the core, so their levels are left out of the gap. The blank's layer has as many cations as this one. What HSE06 adds to the blank is taken from a blank with eight. No cell was tested for whether bonds still join the silica to the hafnia.", "check_against_measurements": "At this dose the method failed its check. With La, Al and Y, mean shifts from the blank were 0.37 V off, where predicting no shift gives 0.29, though the three came out in the measured order. From the stack with no layer, which wasn't the check's zero, they were 0.20 V off. The measured values were interpolated or scaled from other doses, and the other elements and quantities are unchecked at this one. No measured shift was compared for Pm.", "limits": "There is no silicon channel, gate metal or fixed charge, and the layer was put at the interface by hand. The potentials have no explicit long-range electrostatics. PET-MAD's energies favour large dipoles more than r²SCAN's do, so it probably exaggerates differences between layers. The slab's free faces can set its gap. The melt's height is fixed by an assumed volume for each oxide, which the added thickness mostly repeats.", "note": "This is one small glass. Its step scatters from glass to glass by 0.6 to 1.2 V, depending on the layer, so only the mean of many is a prediction. A state's shares are as our DFT code divides it among the atoms, and another division would give other shares.", "caution": "Some of these results are doubtful; see the notes after them.", "zero_of_the_shifts": "The blank only adds HfO₂ to HfO₂, which should shift nothing, yet its vacuum step lies 0.41 ± 0.05 V from that of the stack with no layer, for an unknown cause. So the zero of these shifts is unsure by about that much, and those from the blank were mostly more negative than the measured ones.", "threshold_shift_of_all_cells_V": {"mean": -0.833, "standard_error": 0.078, "cells": 128, "mean_from_the_stack_with_no_layer": -0.423}, "r2SCAN": {"vacuum_step_hafnia_less_silica_eV": -0.056, "slab_gap_eV": 4.094, "highest_filled_state_shares": {"O": 0.94, "Si": 0.0, "Hf": 0.03, "Pm": 0.02}, "lowest_empty_state_shares": {"O": 0.6, "Si": 0.11, "Hf": 0.01, "Pm": 0.29}, "threshold_shift_V": -1.301, "largest_force_left_eV_per_angstrom": 0.115, "dopants": {"Pm": {"effective_coordination_number": 5.72, "oxygen_bond_angstrom": 2.367, "share_of_its_oxygens_on_Si": 0.42, "share_of_its_oxygens_on_Hf": 0.58}}, "Si_O_Si_bridges": 40, "oxygens_on_one_Si": 16, "O_O_bonds": 0}, "structure_from_the_learned_potentials": {"cell_angstrom": [10.5, 10.5, 31.0], "elements": "O Si O Si O O O Si Si Si Si O O O O O O O Si O O O O O O O O Si Si O O O Si Si Si Si O O O O O Si O Si Si O O Si O O O Si Si Si O O Si O O O O O O O O O O Si Si O O Si O O O O Hf O Hf O Hf O O O O O O O Hf O O O O Hf O Hf Hf Hf Hf Hf O O O O O O O O Hf Hf O O O O O O O O Hf Hf O O Hf O Hf O O Hf O Hf O Hf O O Hf O Hf O Hf Hf O Hf O O Pm Pm O Pm Pm Pm O Pm O Pm O O O O O O O O Pm O O O O O Pm Pm Pm O Pm O", "tags": "111000110111011110001100110111010010110011110001111000000001000001000001122112111111121221121221221122221211112111222112122222222112112122121122111111111111111111111111111111", "positions_angstrom": [[9.061, 6.533, 12.573], [4.853, 8.973, 15.322], [4.24, 1.689, 13.166], [8.991, 2.382, 6.501], [5.299, 9.043, 7.4], [9.316, 6.219, 5.415], [10.25, 0.07, 15.824], [9.126, 9.9, 10.937], [4.609, 7.704, 7.983], [4.044, 2.795, 12.046], [7.065, 3.019, 11.719], [2.027, 0.111, 10.733], [9.418, 9.768, 7.762], [8.852, 0.675, 9.953], [6.909, 5.646, 9.809], [1.838, 9.246, 12.91], [4.33, 5.171, 9.74], [3.86, 3.095, 8.288], [1.38, 1.75, 6.86], [6.755, 5.609, 5.407], [2.966, 3.991, 12.368], [4.827, 7.632, 9.588], [10.026, 8.776, 5.414], [5.055, 3.831, 6.148], [5.528, 3.549, 11.908], [7.034, 2.454, 10.202], [8.08, 2.36, 7.855], [1.291, 0.13, 12.246], [9.389, 5.248, 11.66], [2.287, 6.511, 11.849], [10.437, 7.407, 7.612], [7.501, 1.995, 12.886], [5.292, 5.45, 6.081], [2.692, 6.386, 6.432], [2.775, 1.089, 9.623], [8.342, 5.941, 9.041], [5.466, 6.738, 11.812], [9.514, 5.511, 10.045], [0.071, 2.704, 6.773], [8.96, 0.892, 5.796], [1.956, 4.435, 9.951], [8.855, 9.676, 15.672], [8.238, 4.15, 11.907], [1.961, 4.945, 11.52], [9.948, 10.167, 6.264], [8.339, 5.241, 7.6], [8.464, 3.611, 5.582], [7.675, 1.43, 9.139], [10.094, 8.839, 10.083], [7.844, 10.308, 14.606], [8.522, 9.667, 17.31], [4.161, 2.634, 6.766], [5.199, 0.071, 7.915], [8.218, 5.172, 5.981], [0.951, 0.298, 6.262], [2.693, 2.35, 6.094], [10.4, 7.28, 5.982], [2.547, 5.174, 7.525], [3.906, 0.121, 8.893], [0.407, 4.756, 12.085], [8.208, 7.57, 8.881], [5.4, 6.366, 7.448], [3.919, 6.022, 5.398], [6.625, 0.3, 8.622], [1.715, 1.569, 8.423], [3.522, 2.149, 10.607], [4.995, 1.237, 6.789], [9.597, 8.398, 8.612], [3.162, 4.442, 8.853], [3.12, 7.67, 7.326], [1.366, 6.71, 5.58], [5.47, 6.194, 10.296], [4.924, 3.773, 19.64], [1.828, 9.617, 25.598], [1.83, 6.119, 25.602], [2.946, 9.684, 21.655], [4.218, 4.228, 21.471], [1.827, 2.617, 25.599], [9.222, 8.054, 21.472], [2.503, 7.543, 20.402], [4.186, 0.815, 21.356], [0.956, 6.46, 15.574], [3.443, 2.645, 17.367], [5.028, 6.138, 21.843], [8.424, 2.045, 16.331], [4.234, 4.369, 23.589], [0.177, 9.595, 21.913], [9.483, 4.375, 23.588], [2.979, 7.868, 25.174], [5.471, 9.619, 21.937], [0.163, 2.567, 21.889], [9.487, 7.867, 23.589], [1.362, 5.972, 18.212], [2.976, 0.868, 25.171], [6.754, 0.87, 23.785], [4.941, 4.014, 17.508], [0.393, 9.617, 24.069], [5.644, 6.119, 24.073], [4.26, 8.035, 21.42], [1.055, 6.083, 20.178], [9.48, 0.874, 23.586], [1.508, 4.369, 23.784], [9.52, 9.621, 25.537], [9.518, 2.622, 25.538], [10.277, 6.136, 21.891], [9.521, 6.119, 25.544], [8.179, 9.774, 21.281], [0.673, 2.185, 17.545], [1.553, 9.515, 20.174], [9.284, 4.143, 21.549], [6.758, 4.37, 23.783], [8.158, 2.417, 21.585], [7.762, 7.424, 20.217], [2.844, 0.588, 19.562], [4.23, 0.869, 23.588], [7.081, 6.119, 25.602], [4.271, 9.62, 25.546], [3.605, 5.232, 16.689], [6.738, 2.669, 20.09], [8.225, 0.87, 25.17], [0.142, 0.565, 19.742], [4.271, 6.116, 25.542], [8.23, 7.868, 25.173], [1.513, 7.868, 23.783], [2.976, 4.367, 25.173], [7.077, 2.621, 25.6], [6.761, 7.868, 23.784], [5.64, 2.62, 24.072], [7.079, 9.618, 25.599], [9.406, 0.85, 21.353], [8.218, 1.312, 19.294], [5.641, 9.618, 24.074], [3.058, 2.463, 21.567], [7.507, 4.662, 20.763], [0.391, 2.619, 24.07], [10.327, 4.399, 19.888], [8.228, 4.37, 25.172], [1.505, 0.868, 23.782], [9.49, 1.127, 17.682], [0.393, 6.12, 24.073], [5.55, 2.639, 21.932], [7.309, 5.786, 19.1], [4.236, 7.874, 23.592], [4.267, 2.618, 25.541], [3.597, 7.223, 17.863], [10.397, 7.637, 17.332], [10.461, 7.938, 19.878], [6.817, 9.602, 19.347], [9.728, 1.822, 14.039], [1.553, 4.3, 16.356], [5.953, 3.562, 15.816], [2.798, 0.417, 17.126], [3.406, 8.549, 15.921], [7.18, 8.028, 13.42], [1.714, 9.082, 18.148], [10.15, 10.423, 12.098], [4.91, 9.148, 13.654], [7.844, 9.257, 11.606], [4.892, 8.395, 19.538], [8.692, 6.038, 17.702], [9.235, 8.186, 15.122], [5.631, 5.988, 18.138], [0.579, 7.29, 13.63], [5.577, 1.009, 19.848], [10.089, 3.834, 15.015], [7.102, 3.767, 18.305], [5.003, 10.448, 16.084], [6.095, 7.98, 15.575], [1.606, 2.668, 19.82], [5.969, 1.514, 14.665], [8.127, 4.35, 16.146], [2.477, 4.838, 20.702], [3.74, 8.459, 11.793], [1.343, 1.44, 13.134]]}, "structure_after_r2SCAN": {"cell_angstrom": [10.5, 10.5, 31.0], "elements": "O Si O Si O O O Si Si Si Si O O O O O O O Si O O O O O O O O Si Si O O O Si Si Si Si O O O O O Si O Si Si O O Si O O O Si Si Si O O Si O O O O O O O O O O Si Si O O Si O O O O Hf O Hf O Hf O O O O O O O Hf O O O O Hf O Hf Hf Hf Hf Hf O O O O O O O O Hf Hf O O O O O O O O Hf Hf O O Hf O Hf O O Hf O Hf O Hf O O Hf O Hf O Hf Hf O Hf O O Pm Pm O Pm Pm Pm O Pm O Pm O O O O O O O O Pm O O O O O Pm Pm Pm O Pm O", "tags": "111000110111011110001100110111010010110011110001111000000001000001000001122112111111121221121221221122221211112111222112122222222112112122121122111111111111111111111111111111", "positions_angstrom": [[8.994, 6.452, 12.352], [4.852, 8.611, 15.064], [4.209, 1.478, 12.98], [8.991, 2.382, 6.501], [5.299, 9.043, 7.4], [9.316, 6.219, 5.415], [10.074, -0.367, 15.426], [9.106, 9.864, 10.883], [4.609, 7.704, 7.983], [4.029, 2.715, 12.014], [7.009, 2.928, 11.695], [2.028, 0.093, 10.742], [9.418, 9.768, 7.762], [8.866, 0.683, 9.938], [6.904, 5.658, 9.797], [1.805, 9.095, 12.807], [4.329, 5.163, 9.717], [3.86, 3.095, 8.288], [1.38, 1.75, 6.86], [6.755, 5.609, 5.407], [2.924, 3.887, 12.362], [4.797, 7.626, 9.59], [10.026, 8.776, 5.414], [5.055, 3.831, 6.148], [5.493, 3.499, 11.894], [6.967, 2.425, 10.159], [8.08, 2.36, 7.855], [1.286, 0.034, 12.256], [9.366, 5.11, 11.572], [2.3, 6.434, 11.772], [10.437, 7.407, 7.612], [7.426, 1.834, 12.795], [5.292, 5.45, 6.081], [2.692, 6.386, 6.432], [2.762, 1.068, 9.627], [8.342, 5.941, 9.041], [5.424, 6.678, 11.788], [9.517, 5.373, 9.958], [0.071, 2.704, 6.773], [8.96, 0.892, 5.796], [1.948, 4.394, 9.926], [8.707, 9.218, 15.298], [8.221, 4.018, 11.843], [1.961, 4.864, 11.5], [9.948, 10.167, 6.264], [8.339, 5.241, 7.6], [8.464, 3.611, 5.582], [7.672, 1.423, 9.132], [10.135, 8.83, 10.053], [7.694, 9.868, 14.24], [8.348, 9.106, 16.902], [4.161, 2.634, 6.766], [5.199, 0.071, 7.915], [8.218, 5.172, 5.981], [0.951, 0.298, 6.262], [2.693, 2.35, 6.094], [10.4, 7.28, 5.982], [2.547, 5.174, 7.525], [3.906, 0.121, 8.893], [0.397, 4.724, 12.037], [8.208, 7.57, 8.881], [5.4, 6.366, 7.448], [3.919, 6.022, 5.398], [6.625, 0.3, 8.622], [1.715, 1.569, 8.423], [3.496, 2.171, 10.543], [4.995, 1.237, 6.789], [9.597, 8.398, 8.612], [3.162, 4.442, 8.853], [3.12, 7.67, 7.326], [1.366, 6.71, 5.58], [5.458, 6.175, 10.271], [4.601, 3.105, 18.984], [1.506, 8.957, 24.903], [1.507, 5.459, 24.908], [2.641, 9.013, 20.951], [3.886, 3.577, 20.79], [1.504, 1.957, 24.904], [8.893, 7.431, 20.789], [2.208, 6.878, 19.678], [3.869, 0.171, 20.675], [0.861, 6.096, 15.121], [3.091, 2.126, 16.717], [4.71, 5.489, 21.132], [8.162, 1.516, 15.876], [3.911, 3.709, 22.894], [-0.143, 8.945, 21.214], [9.16, 3.715, 22.893], [2.656, 7.208, 24.479], [5.17, 8.965, 21.229], [-0.148, 1.921, 21.201], [9.164, 7.207, 22.894], [1.035, 5.328, 17.574], [2.653, 0.208, 24.476], [6.431, 0.21, 23.09], [4.586, 3.491, 16.864], [0.07, 8.957, 23.374], [5.321, 5.459, 23.378], [3.978, 7.39, 20.672], [0.745, 5.416, 19.527], [9.157, 0.214, 22.891], [1.186, 3.709, 23.089], [9.197, 8.961, 24.842], [9.195, 1.962, 24.844], [9.956, 5.488, 21.207], [9.198, 5.459, 24.85], [7.866, 9.157, 20.602], [0.405, 1.761, 17.027], [1.236, 8.866, 19.494], [8.96, 3.521, 20.871], [6.435, 3.71, 23.088], [7.823, 1.817, 20.984], [7.384, 6.879, 19.567], [2.52, -0.007, 18.913], [3.907, 0.209, 22.894], [6.758, 5.459, 24.907], [3.948, 8.96, 24.852], [3.315, 4.723, 15.988], [6.418, 2.059, 19.459], [7.902, 0.21, 24.476], [-0.152, -0.017, 19.093], [3.948, 5.456, 24.847], [7.907, 7.208, 24.478], [1.19, 7.208, 23.088], [2.653, 3.707, 24.478], [6.754, 1.961, 24.905], [6.438, 7.208, 23.09], [5.317, 1.96, 23.378], [6.756, 8.958, 24.904], [9.055, 0.244, 20.703], [7.916, 0.728, 18.74], [5.318, 8.958, 23.379], [2.75, 1.81, 20.933], [7.194, 4.084, 20.138], [0.068, 1.959, 23.375], [10.026, 3.728, 19.216], [7.905, 3.71, 24.477], [1.182, 0.208, 23.087], [9.307, 0.605, 17.247], [0.07, 5.46, 23.378], [5.23, 1.996, 21.255], [6.88, 5.235, 18.51], [3.913, 7.214, 22.897], [3.944, 1.958, 24.846], [3.167, 6.642, 17.206], [10.058, 6.982, 16.805], [10.142, 7.278, 19.205], [6.5, 9.025, 18.735], [9.529, 1.421, 13.893], [1.292, 3.76, 15.819], [5.702, 3.06, 15.255], [2.635, -0.137, 16.641], [3.353, 8.154, 15.464], [7.145, 7.778, 13.115], [1.391, 8.47, 17.476], [10.134, 10.345, 12.054], [4.949, 9.041, 13.438], [7.803, 9.179, 11.431], [4.558, 7.842, 18.794], [8.276, 5.523, 17.112], [9.11, 7.769, 14.697], [5.152, 5.409, 17.636], [0.51, 7.154, 13.347], [5.279, 0.38, 19.191], [9.804, 3.468, 14.658], [6.777, 3.227, 17.724], [4.965, 10.016, 15.944], [6.064, 7.574, 15.207], [1.263, 2.039, 19.269], [5.892, 0.987, 14.395], [7.824, 3.775, 15.713], [2.156, 4.149, 19.99], [3.675, 8.324, 11.754], [1.288, 1.266, 13.244]]}, "notes_on_the_results": {"known_limit": "Where our DFT code holds a lanthanide's 4f shell in the core, it uses pslibrary's PAW files with an added f projector. That projector was set by agreement with VASP, so a repeat in VASP isn't wholly independent. "}, "run_times": ["melt and quench of 2 cells with the learned potential PET-MAD, 64 runs (174 atoms): 4,081 to 6,000 s each on 4 vCPUs (AMD EPYC).", "r²SCAN relaxation in our DFT code, 128 runs (174 atoms): 169 to 997 s each on 16 vCPUs (AMD EPYC, Intel Xeon).", "HSE06 single point in our DFT code, 4 runs (174 atoms): 548 to 1,548 s each on 16 vCPUs (AMD EPYC, Intel Xeon)."]}